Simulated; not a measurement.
{"title": "On β-ZrF₄(100), SiHCl(CH₃)₂ hands one H to one Zr atom, and leaves with one of the surface's halogen atoms", "sort": "barrier of a ligand exchange", "process": "A model of a step in thermal atomic layer etching. Materials and reagents are varied systematically, so this pair needn't be a known or workable etch.", "equation": "F* + SiHCl(CH₃)₂ → H* + SiFCl(CH₃)₂", "notation": "A star marks what is bound to the surface. Each gas is the one written molecule, though some would condense or form dimers, as those of Al and Ga do strongly.", "surface": "β-ZrF₄(100). The reacting atom is one of the top Zr atoms, chosen for its low coordination. It starts with 6 F as neighbours, of which 1 F is terminal. Only paths that hand the ligand to that atom were searched.", "series": [{"series": "On fluorides and fluorinated surfaces, SiHCl(CH₃)₂ hands one H to a metal atom, and leaves with one of the surface's halogen atoms", "what_changes": "the surface", "here": "β-ZrF₄(100)"}, {"series": "On surfaces of ZrF₄, SiHCl(CH₃)₂ hands one H to a metal atom, and leaves with one of the surface's halogen atoms", "what_changes": "the face or the site", "here": "β-ZrF₄(100)"}, {"series": "On β-ZrF₄(100), a reagent hands one H to one Zr atom, and leaves with one of the surface's halogen atoms", "what_changes": "the reagent", "here": "SiHCl(CH₃)₂"}], "method": {"slab": "The slab was cut from the crystal, at r²SCAN+rVV10's lattice, as a stoichiometric and nonpolar one whose ending the learned potential PET-MAD chose. Both its sides were relaxed in r²SCAN+rVV10 before its lowest atoms were held. For this record DFT relaxed all but the 54 held atoms of the slab's 160 (Zr₃₂F₁₂₈), in a periodic cell of 12.59 by 12.59 Å at 75° (1.54 nm²) that is 30 Å high.", "dft": "Plane-wave PAW DFT, with a cutoff of 570 eV (around which the plane waves fade out), the Γ point alone, Gaussian smearing of 0.02 eV and a dipole correction. Each gas is one molecule in a box, at the same cutoff. Structures were converged on r²SCAN+rVV10's own forces, to 0.03 eV/Å unless a doubt says otherwise, by our optimiser, in which a learned potential only chooses the next point. Each energy is then a single point with a search for lower electronic states, magnetic ones included. The values in HSE06-D3(BJ), rev-vdW-DF2, RPBE and ωB97M-V are such single points on r²SCAN+rVV10's structures, and not those methods' own minima or saddles. RPBE has no dispersion term, so can put a state that dispersion binds, as it does a large adsorbed molecule, far too high.", "search": "Paths were searched with the potential PET-MAD (PET-MAD-S 1.6, learned from r²SCAN without spin), with D3(BJ) added. From 15 choices of reacting atoms it relaxed 224 poses with the bonds half made, tried to climb from 44 of them to saddles, and drove the bonds from 20 other starts, and found 32 paths, repeats included. The choices were of these sorts: Si goes to a terminal F of the same Zr atom; Si goes to a terminal F that isn't bonded to that Zr atom; Si goes to a bridging F of the same Zr atom; Si goes to a bridging F that isn't bonded to that Zr atom. 5 of the lowest paths were then tried in DFT. The record gives one that runs downhill from the gas if there is one, and otherwise the lowest, preferring those without side reactions. Each saddle has a negative curvature in DFT, and was followed down on both sides. A lower path, or another reaction altogether, may exist. Any barrier between the gas and the path's start wasn't searched for in DFT. Where a path's products lie above its saddle, it was ranked mostly by their energy in the potential. The potential also searched for deeper bound states, from about 30 starts in which the ligand had already passed. By the potential, none was deep enough for its rise to the products to exceed the path's largest. DFT relaxed the adsorbed complex from a given start, which came from this gas's other exchange on this surface.", "zero_point_terms": "They are harmonic, from the vibrations of 18 atoms at and around the reacting bonds, with all the others held.", "warnings": "The optimiser's points go through the program's interface for dynamics, which can warn of a trajectory's energy whenever the search jumps to an unrelated structure. A real change of electronic state at a given structure shows against its single point, and is then listed as a doubt."}, "known_errors": ["This sort missed our check against the temperatures at which chlorosilanes begin to exchange Cl for F on fluoride powders, which tests only an order. Over 14 cases, the path's highest point over the free reagent in r²SCAN+rVV10 put 16 of 22 like pairs (73%) in the measured order, where the mark was 75% and chance gives 50%. No other reagent or sort of surface was tested. Si(CH₃)₄, which doesn't react, lay above SiCl₄ on 5 of the 5 fluorides that have both values, where the mark was 5 of 6. No single step's measured barrier was found.", "A search with twice the effort and another seed led DFT to a highest saddle or a product over 0.1 eV lower in 8 of 28 repeated cases (by up to 1.19 eV), and to another sort of outcome in 3. On bare oxides alone, it found a lower one in 4 of 7. A finer k-mesh changed 14 cases' energies by 0.003 eV on average (0.4% of their mean size), and by at most 0.01.", "Molecules and crystals passed our check of the changes between like cases, against measured or tabulated enthalpies, which include the vibrations that these energies lack. r²SCAN+rVV10's mean errors, with their shares of the enthalpies' mean size, were 0.17 eV (5%) for 19 sublimations of halides, 0.10 eV (9%) for 13 gaseous dimers and adducts, 0.31 eV (33%) for 9 gas reactions that each exchange two to four F for Cl (half of it from InF₃ alone) and 0.33 eV (35%) for 4 reactions that form gaseous acetylacetonates. In the first two groups its values mostly lie above the enthalpies. On r²SCAN+rVV10's structures the four shares were 4, 8, 50 and 52% in HSE06-D3(BJ); 11, 10, 39 and 46% in rev-vdW-DF2; 43, 42, 41 and 53% in RPBE; 4, 5, 35 and 24% in ωB97M-V.", "Energies are electronic ones, extrapolated to no smearing, with no zero-point, thermal or entropy terms and no spin–orbit coupling. They hold for this slab and coverage, and the slab's size wasn't varied for this case."], "doubts": ["Some of these results are doubtful; see the notes after them."], "reacting_bonds": {"site_and_mechanism": "Si goes to a terminal F of the same Zr atom", "bonds_to_form": ["H162–Zr25", "Si161–F143"], "bonds_to_break": ["Si161–H162"], "bonds_free_to_break_or_stay": ["F143–Zr25"]}, "outcome": "One saddle was found on the path. The step's largest rise is from the adsorbed complex to the products apart.", "values": [{"quantity": "barrier", "definition": "The energy of the saddle less that of the adsorbed complex. The path itself starts 0.24 eV above the latter, and no barrier between those two was calculated.", "eV": {"r²SCAN+rVV10": 1.15, "HSE06-D3(BJ)": 1.1, "rev-vdW-DF2": 1.1, "RPBE": 0.9, "ωB97M-V": 1.25}, "agreement": "The slab's 4 methods with dispersion span 0.15 eV, or 13% of r²SCAN+rVV10's value.", "zero_point_term_to_add_eV": {"r²SCAN+rVV10": 0.02}}, {"quantity": "saddle's energy from the gas", "definition": "The energy of the saddle less that of the reactants apart. It's negative where the saddle lies below the gas's level.", "eV": {"r²SCAN+rVV10": 0.21, "HSE06-D3(BJ)": 0.21, "rev-vdW-DF2": 0.37, "RPBE": 1.2, "ωB97M-V": 0.28}, "agreement": "The slab's 4 methods with dispersion agree on the sign, and span 0.16 eV, or 76% of r²SCAN+rVV10's value. RPBE, without dispersion, has the same sign as r²SCAN+rVV10.", "zero_point_term_to_add_eV": {"r²SCAN+rVV10": 0.05}}, {"quantity": "reverse barrier", "definition": "The energy of the saddle less that of the path's end.", "eV": {"r²SCAN+rVV10": 0.35, "HSE06-D3(BJ)": 0.36, "rev-vdW-DF2": 0.25, "RPBE": 0.12, "ωB97M-V": 0.49}, "agreement": "The slab's 4 methods with dispersion span 0.24 eV, or 69% of r²SCAN+rVV10's value.", "zero_point_term_to_add_eV": {"r²SCAN+rVV10": 0.02}}, {"quantity": "largest rise", "definition": "Each method's own largest rise from one state to a later one, between the reactants and the products, among the states that it calculated. In r²SCAN+rVV10 it's from the adsorbed complex to the products apart.", "eV": {"r²SCAN+rVV10": 1.94, "HSE06-D3(BJ)": 1.87, "rev-vdW-DF2": 1.79, "RPBE": 1.2, "ωB97M-V": 1.92}, "agreement": "The slab's 4 methods with dispersion span 0.15 eV, or 8% of r²SCAN+rVV10's value.", "zero_point_term_to_add_eV": {"r²SCAN+rVV10": -0.06}}, {"quantity": "adsorption energy", "definition": "The energy of the adsorbed complex less that of the reactants apart. It's negative where the gas binds, before it reacts. Only places near the reacting sites were searched.", "eV": {"r²SCAN+rVV10": -0.94, "HSE06-D3(BJ)": -0.89, "rev-vdW-DF2": -0.73, "RPBE": 0.3, "ωB97M-V": -0.97}, "agreement": "The slab's 4 methods with dispersion agree on the sign, and span 0.24 eV, or 26% of r²SCAN+rVV10's value. RPBE, without dispersion, has the opposite sign to r²SCAN+rVV10.", "zero_point_term_to_add_eV": {"r²SCAN+rVV10": 0.03}}, {"quantity": "reaction energy", "definition": "The energy of the products apart less that of the reactants apart. It's negative where the step releases energy. The surface after was relaxed from this path's end, and may not be in its lowest form.", "eV": {"r²SCAN+rVV10": 1.0, "HSE06-D3(BJ)": 0.98, "rev-vdW-DF2": 1.06, "RPBE": 1.14, "ωB97M-V": 0.95}, "agreement": "The slab's 4 methods with dispersion agree on the sign, and span 0.11 eV, or 11% of r²SCAN+rVV10's value. RPBE, without dispersion, has the same sign as r²SCAN+rVV10.", "zero_point_term_to_add_eV": {"r²SCAN+rVV10": -0.03}}, {"quantity": "reaction energy before anything leaves", "definition": "The energy of the path's end less that of the reactants apart.", "eV": {"r²SCAN+rVV10": -0.14, "HSE06-D3(BJ)": -0.15, "rev-vdW-DF2": 0.12, "RPBE": 1.08, "ωB97M-V": -0.21}, "agreement": "The slab's 4 methods with dispersion disagree on the sign, and span 0.33 eV, at least twice the size of r²SCAN+rVV10's value. RPBE, without dispersion, has the opposite sign to r²SCAN+rVV10.", "zero_point_term_to_add_eV": {"r²SCAN+rVV10": 0.03}}, {"quantity": "desorption energy of what leaves", "definition": "The energy of the products apart less that of the path's end. It includes the surface's relaxation afterwards, and no barrier to it was searched for.", "eV": {"r²SCAN+rVV10": 1.14, "HSE06-D3(BJ)": 1.13, "rev-vdW-DF2": 0.95, "RPBE": 0.06, "ωB97M-V": 1.16}, "agreement": "The slab's 4 methods with dispersion agree on the sign, and span 0.21 eV, or 18% of r²SCAN+rVV10's value. RPBE, without dispersion, has the same sign as r²SCAN+rVV10.", "zero_point_term_to_add_eV": {"r²SCAN+rVV10": -0.06}}, {"quantity": "reaction energy once the surface has settled", "definition": "The same equation's energy, with the surface after in the lowest form that a separate search found for the ligand on that atom. It was relaxed by DFT, at a cutoff of 570 eV throughout, and no path to it was calculated. This record's doubts don't cover that form. In that form, 1 H lies under the surface, and no way there was calculated. So that state's energy isn't that of binding on top.", "eV": {"r²SCAN+rVV10": 0.83, "rev-vdW-DF2": 0.75, "RPBE": 0.63, "HSE06-D3(BJ)": 0.76, "ωB97M-V": 0.84}, "agreement": "The slab's 4 methods with dispersion agree on the sign, and span 0.09 eV, or 11% of r²SCAN+rVV10's value. RPBE, without dispersion, has the same sign as r²SCAN+rVV10."}], "rate_constants": {"about": "log₁₀ of rates in s⁻¹ over one saddle at one site, by harmonic transition-state theory. Each takes its method's energies, and r²SCAN+rVV10's quantum vibrations of the atoms that the zero-point terms cover, with those under 50 cm⁻¹ raised to that. The spread is that of the methods with dispersion. It isn't the whole error, since tunnelling, other paths, anharmonic motion and the other atoms' entropy are left out. None is given where a barrier is too low for the theory, or from a molecule that the method binds by under 3kT. They haven't been checked against measurements, and aren't rates of growth or etching.", "tables": [{"of": "From the gas over the saddle. It's for a free site and an ideal gas at 1 Torr, and holds while adsorbed molecules mostly desorb again. None is given where they would mostly fill the site. The products lie above this saddle, so the whole step can be far slower.", "rates": [{"celsius": 150, "log10_per_second": {"r²SCAN+rVV10": -3.9, "HSE06-D3(BJ)": -3.9, "rev-vdW-DF2": -5.9, "RPBE": -15.8, "ωB97M-V": -4.7}, "spread_in_decades": 2.0}, {"celsius": 250, "log10_per_second": {"r²SCAN+rVV10": -3.2, "HSE06-D3(BJ)": -3.3, "rev-vdW-DF2": -4.9, "RPBE": -12.8, "ωB97M-V": -3.9}, "spread_in_decades": 1.7}, {"celsius": 350, "log10_per_second": {"r²SCAN+rVV10": -2.8, "HSE06-D3(BJ)": -2.8, "rev-vdW-DF2": -4.1, "RPBE": -10.8, "ωB97M-V": -3.3}, "spread_in_decades": 1.3}]}, {"of": "From the adsorbed complex over the saddle. The molecule can desorb instead, so this doesn't rank gases by how readily they react. The products lie above this saddle, so the whole step can be far slower.", "rates": [{"celsius": 150, "log10_per_second": {"r²SCAN+rVV10": -2.2, "HSE06-D3(BJ)": -1.7, "rev-vdW-DF2": -1.6, "RPBE": null, "ωB97M-V": -3.4}, "spread_in_decades": 1.8}, {"celsius": 250, "log10_per_second": {"r²SCAN+rVV10": 0.4, "HSE06-D3(BJ)": 0.8, "rev-vdW-DF2": 0.9, "RPBE": null, "ωB97M-V": -0.5}, "spread_in_decades": 1.4}, {"celsius": 350, "log10_per_second": {"r²SCAN+rVV10": 2.2, "HSE06-D3(BJ)": 2.5, "rev-vdW-DF2": 2.5, "RPBE": null, "ωB97M-V": 1.4}, "spread_in_decades": 1.1}]}, {"of": "Backwards from the path's end over the saddle. The molecule can desorb instead, so this doesn't rank gases by how readily they react.", "rates": [{"celsius": 150, "log10_per_second": {"r²SCAN+rVV10": 8.0, "HSE06-D3(BJ)": 7.9, "rev-vdW-DF2": 9.1, "RPBE": null, "ωB97M-V": 6.4}, "spread_in_decades": 2.7}, {"celsius": 250, "log10_per_second": {"r²SCAN+rVV10": 8.8, "HSE06-D3(BJ)": 8.8, "rev-vdW-DF2": 9.8, "RPBE": null, "ωB97M-V": 7.5}, "spread_in_decades": 2.3}, {"celsius": 350, "log10_per_second": {"r²SCAN+rVV10": 9.4, "HSE06-D3(BJ)": 9.3, "rev-vdW-DF2": 10.2, "RPBE": null, "ωB97M-V": 8.3}, "spread_in_decades": 1.9}]}]}, "states": {"about": "All of these are r²SCAN+rVV10's, unless a key names another method. An atom's number is its place in the cell, and a bonded neighbour is any atom within about 1.3 times the sum of the covalent radii, which at a saddle can be a mere contact. Energies count from the surface before the step, with any arriving gas far away. An imaginary wavenumber is from DFT's curvature along a direction that the optimiser's model gave, so its size is a lower limit. Stiff vibrations are the harmonic ones above 1300 cm⁻¹, of the atoms around the reacting bonds alone. A slab's gap and edges are those of the whole thin slab at its k-points, surface states and underside included, so they aren't the material's own. Where a molecule has no bound empty level, its LUMO is a state of its box. The dipole is the whole cell's, and is positive where its positive end is on top.", "in_order": [{"state": "the surface before the step", "is": "a minimum", "lengths_Å": {"F143–Zr25": 1.88}, "bonded_neighbours_Å": {"Zr25": "F143 1.88, F133 2.02, F110 2.03, F119 2.04, F124 2.05, F116 2.12", "F143": "Zr25 1.88"}, "bader_charges_e": {"Zr25": 2.88, "F143": -0.65}, "gap_eV": {"r²SCAN+rVV10": 5.56, "HSE06-D3(BJ)": 7.06}, "band_edges_from_the_vacuum_eV": {"r²SCAN+rVV10": {"highest_filled": -10.82, "lowest_empty": -5.26}, "HSE06-D3(BJ)": {"highest_filled": -11.98, "lowest_empty": -4.92}}, "dipole_e_Å": 0.01}, {"state": "the arriving gas", "is": "a molecule of SiC₂H₇Cl", "lengths_Å": {"Si161–H162": 1.48}, "bonded_neighbours_Å": {"Si161": "H162 1.48, C164 1.86, C168 1.86, Cl163 2.07", "H162": "Si161 1.48"}, "bader_charges_e": {"Si161": 2.92, "H162": -0.7}, "homo_lumo_gap_eV": {"r²SCAN+rVV10": 7.35, "HSE06-D3(BJ)": 7.63}}, {"state": "the adsorbed complex", "is": "a minimum off the path, the lowest that was found with the gas whole, which may lie at another site", "energy_eV": -0.94, "lengths_Å": {"Si161–H162": 1.48, "Cl163–Zr25": 2.79, "Cl163–Zr32": 3.72}, "bonded_neighbours_Å": {"Zr25": "F143 1.89, F119 2.06, F133 2.06, F110 2.07, F116 2.09, F124 2.09, Cl163 2.79", "Zr32": "F150 1.89, F111 2.07, F135 2.08, F138 2.08, F115 2.10, F140 2.14, F137 2.20", "Si161": "H162 1.48, C164 1.84, C168 1.84, Cl163 2.16", "H162": "Si161 1.48", "Cl163": "Si161 2.16, Zr25 2.79"}, "bader_charges_e": {"Zr25": 2.87, "Zr32": 2.9, "Si161": 2.89, "H162": -0.68, "Cl163": -0.75, "sum over the atoms from the gas": 0.12}, "gap_eV": {"r²SCAN+rVV10": 3.93, "HSE06-D3(BJ)": 4.93}, "dipole_e_Å": 0.74, "other_bonds_since_the_reactants": "Zr25–Cl163 formed"}, {"state": "the path's start", "is": "a minimum", "energy_eV": -0.7, "lengths_Å": {"H162–Zr25": 2.16, "Si161–F143": 3.33, "Si161–H162": 1.53, "F143–Zr25": 1.89}, "bonded_neighbours_Å": {"Zr25": "F143 1.89, F119 2.05, F133 2.06, F110 2.07, F124 2.08, F116 2.10, H162 2.16", "F143": "Zr25 1.89", "Si161": "H162 1.53, C168 1.84, C164 1.84, Cl163 2.05", "H162": "Si161 1.53, Zr25 2.16"}, "bader_charges_e": {"Zr25": 2.86, "F143": -0.67, "Si161": 2.92, "H162": -0.7, "sum over the atoms from the gas": 0.13}, "gap_eV": {"r²SCAN+rVV10": 3.4, "HSE06-D3(BJ)": 4.39}, "dipole_e_Å": 0.57}, {"state": "the saddle", "is": "a saddle", "energy_eV": 0.21, "lengths_Å": {"H162–Zr25": 1.91, "Si161–F143": 1.9, "Si161–H162": 1.72, "F143–Zr25": 2.08}, "angles_deg": {"Si161–H162–Zr25": 118, "F143–Zr25–H162": 65, "H162–Si161–F143": 73, "Zr25–F143–Si161": 103}, "imaginary_wavenumber_per_cm": 83, "bonded_neighbours_Å": {"Zr25": "H162 1.91, F133 2.04, F110 2.04, F119 2.05, F143 2.08, F116 2.08, F124 2.09", "F143": "Si161 1.90, Zr25 2.08", "Si161": "H162 1.72, C164 1.85, C168 1.86, F143 1.90, Cl163 2.09", "H162": "Si161 1.72, Zr25 1.91"}, "bader_charges_e": {"Zr25": 2.8, "F143": -0.81, "Si161": 2.96, "H162": -0.59}, "gap_eV": {"r²SCAN+rVV10": 2.79, "HSE06-D3(BJ)": 3.75}, "dipole_e_Å": 0.29}, {"state": "the path's end", "is": "a minimum", "energy_eV": -0.14, "lengths_Å": {"H162–Zr25": 1.82, "Si161–F143": 1.69, "Si161–H162": 2.95, "F143–Zr25": 2.25}, "bonded_neighbours_Å": {"Zr25": "H162 1.82, F119 2.04, F133 2.05, F116 2.06, F110 2.06, F124 2.13, F143 2.25", "F143": "Si161 1.69, Zr25 2.25", "Si161": "F143 1.69, C168 1.83, C164 1.83, Cl163 2.04", "H162": "Zr25 1.82"}, "bader_charges_e": {"Zr25": 2.72, "F143": -0.86, "Si161": 3.04, "H162": -0.46}, "gap_eV": {"r²SCAN+rVV10": 2.88, "HSE06-D3(BJ)": 3.91}, "dipole_e_Å": 0.54}, {"state": "the surface after the step", "is": "a minimum", "lengths_Å": {"H162–Zr25": 1.83}, "stiff_vibrations_per_cm": [1755], "bonded_neighbours_Å": {"Zr25": "H162 1.83, F119 2.01, F133 2.02, F110 2.05, F124 2.05, F116 2.10", "H162": "Zr25 1.83"}, "bader_charges_e": {"Zr25": 2.72, "H162": -0.48}, "gap_eV": {"r²SCAN+rVV10": 3.17, "HSE06-D3(BJ)": 4.23}, "band_edges_from_the_vacuum_eV": {"r²SCAN+rVV10": {"highest_filled": -8.46, "lowest_empty": -5.29}, "HSE06-D3(BJ)": {"highest_filled": -9.15, "lowest_empty": -4.93}}, "dipole_e_Å": -0.02}, {"state": "the leaving gas", "is": "a molecule of SiC₂H₆ClF", "lengths_Å": {"Si161–F143": 1.6}, "bonded_neighbours_Å": {"F143": "Si161 1.60", "Si161": "F143 1.60, C168 1.84, C164 1.84, Cl163 2.06"}, "bader_charges_e": {"F143": -0.87, "Si161": 3.08}, "homo_lumo_gap_eV": {"r²SCAN+rVV10": 7.41, "HSE06-D3(BJ)": 7.7}}]}, "structures": {"about": "Positions in Å of the reacting groups and the atoms that hold them, with the vacuum along +z. The minima and saddles are r²SCAN+rVV10's. The slab is periodic in its plane, so two bonded atoms may be printed a cell apart.", "the path's start": "Zr25 15.19 11.86 17.93; F110 17.06 11.03 18.21; F116 16.05 12.89 16.32; F119 13.27 11.67 17.22; F124 15.27 10.35 16.51; F133 14.38 13.73 18.25; F143 14.70 11.09 19.59; Si161 16.77 13.48 20.64; H162 16.44 13.08 19.20; Cl163 17.75 15.25 20.32; C164 15.21 13.71 21.58; H165 15.46 14.04 22.59; H166 14.56 14.46 21.13; H167 14.67 12.76 21.65; C168 17.90 12.19 21.32; H169 17.40 11.21 21.31; H170 18.82 12.11 20.75; H171 18.14 12.43 22.35", "the saddle": "Zr25 15.17 11.83 17.90; F110 17.08 11.16 18.16; F116 16.01 12.87 16.31; F119 13.24 11.84 17.22; F124 15.24 10.38 16.40; F133 14.69 13.74 18.39; F143 14.40 10.20 18.93; Si161 14.94 10.51 20.73; H162 15.46 11.86 19.79; Cl163 16.82 10.79 21.59; C164 13.61 11.57 21.48; H165 13.26 11.10 22.41; H166 13.98 12.57 21.71; H167 12.76 11.65 20.81; C168 14.68 8.70 21.03; H169 13.68 8.39 20.74; H170 15.41 8.10 20.49; H171 14.82 8.51 22.10", "the path's end": "Zr25 15.18 11.87 17.93; F110 17.09 11.11 18.17; F116 16.05 12.88 16.35; F119 13.22 11.62 17.42; F124 15.26 10.31 16.48; F133 14.44 13.76 18.19; F143 14.69 10.00 19.09; Si161 14.76 9.53 20.71; H162 15.47 12.21 19.70; Cl163 16.58 10.11 21.41; C164 13.40 10.47 21.50; H165 13.31 10.20 22.55; H166 13.58 11.55 21.45; H167 12.45 10.26 21.01; C168 14.66 7.71 20.71; H169 13.68 7.34 20.40; H170 15.43 7.28 20.07; H171 14.85 7.35 21.73"}, "notes_on_the_results": {"doubts": ["The highest saddle lies 0.7 eV above the top of the potential's best path. Either the potential is that far off here, or DFT has lost a lower route."]}, "run_times": ["search for a molecule's low forms with the learned potential OrbMol-v2, 2 runs (11 atoms): 16 to 19 s each on 8 vCPUs (AMD EPYC).", "search for the step's paths with the learned potential PET-MAD and D3(BJ) (171 atoms): 8,794 s on 16 vCPUs (AMD EPYC).", "r²SCAN+rVV10 relaxation, with the learned potential PET-MAD choosing the steps, 13 runs (160 to 171 atoms): 44 to 337 s each on 16 vCPUs (AMD EPYC, AMD EPYC 9755, Intel Xeon).", "r²SCAN+rVV10 single point, with a search for lower electronic states, 16 runs (160 to 171 atoms): 111 to 443 s each on 16 vCPUs (AMD EPYC, AMD EPYC 9755, Intel Xeon, Intel Xeon 6975P-C).", "r²SCAN+rVV10 relaxation of a molecule in the DFT code, with the learned potential PET-MAD choosing the steps, 3 runs (11 atoms): 21 to 40 s each on 8 vCPUs (AMD EPYC).", "r²SCAN+rVV10 single point of a molecule in the DFT code, with a search for lower electronic states, 5 runs (11 atoms): 28 to 50 s each on 8 vCPUs (AMD EPYC).", "r²SCAN+rVV10 search for saddles and their ends in the DFT code, with the learned potential PET-MAD choosing the steps (171 atoms): 3,221 s on 16 vCPUs (AMD EPYC).", "rev-vdW-DF2 single point of a molecule in the DFT code, with a search for lower electronic states, 4 runs (11 atoms): 27 to 44 s each on 8 vCPUs (AMD EPYC).", "RPBE single point of a molecule in the DFT code, with a search for lower electronic states, 4 runs (11 atoms): 12 to 21 s each on 8 vCPUs (AMD EPYC).", "HSE06-D3(BJ) single point of a molecule in the DFT code, with a search for lower electronic states, 4 runs (11 atoms): 26 to 54 s each on 8 vCPUs (AMD EPYC).", "ωB97M-V single point of a molecule in the DFT code, with a search for lower electronic states, 2 runs (11 atoms): 90 to 121 s each on 8 vCPUs (AMD EPYC).", "rev-vdW-DF2 single point, with a search for lower electronic states, 4 runs (160 to 171 atoms): 52 to 175 s each on 16 vCPUs (AMD EPYC, AMD EPYC 9755).", "RPBE single point, with a search for lower electronic states, 4 runs (160 to 171 atoms): 42 to 113 s each on 16 vCPUs (AMD EPYC, AMD EPYC 9755, Intel Xeon 6975P-C).", "HSE06-D3(BJ) single point, with a search for lower electronic states, 2 runs (160 atoms): 20 to 23 s each on one H200.", "ωB97M-V single point, with a search for lower electronic states, 2 runs (160 atoms): 55 to 59 s each on one H200.", "rev-vdW-DF2 single points on 4 structures in the DFT code, with a search for lower electronic states (171 atoms): 1,144 s on 16 vCPUs (Intel Xeon).", "RPBE single points on 4 structures in the DFT code, with a search for lower electronic states (171 atoms): 1,165 s on 16 vCPUs (Intel Xeon).", "HSE06-D3(BJ) single points on 4 structures in the DFT code, with a search for lower electronic states (171 atoms): 106 s on one H100.", "ωB97M-V single points on 4 structures in the DFT code, with a search for lower electronic states (171 atoms): 306 s on one H100.", "r²SCAN+rVV10 force constants by finite differences in the DFT code, 6 runs (160 to 171 atoms): 465 to 3,074 s each on 16 vCPUs (AMD EPYC, Intel Xeon, Intel Xeon 6975P-C).", "r²SCAN+rVV10 force constants by finite differences in the DFT code, 2 runs (11 atoms): 246 to 389 s each on 8 vCPUs (AMD EPYC).", "search for bound states with the learned potential PET-MAD and D3(BJ), 2 runs (171 atoms): 323 to 635 s each on 16 vCPUs (AMD EPYC, Intel Xeon).", "HSE06-D3(BJ) single point, with a search for lower electronic states, 2 runs (160 to 171 atoms): 21 to 24 s each on one H100.", "ωB97M-V single point, with a search for lower electronic states, 2 runs (160 to 171 atoms): 64 to 72 s each on one H100.", "search for low forms with the learned potential PET-MAD and D3(BJ), 2 runs (155 to 160 atoms): 1,543 to 3,396 s each on 16 vCPUs (AMD EPYC, Intel Xeon).", "search for low forms with the learned potential PET-MAD and D3(BJ), 2 runs (155 to 160 atoms): 2,904 to 3,748 s each on 32 vCPUs (AMD EPYC).", "r²SCAN+rVV10 relaxation of a molecule in the DFT code, with the learned potential OrbMol-v2 choosing the steps, 2 runs (11 atoms): 19 to 21 s each on 16 vCPUs (AMD EPYC).", "a run of the DFT code that needed more memory, 2 runs (11 atoms): 24 to 52 s each on 8 vCPUs (AMD EPYC).", "ωB97M-V single point of a molecule in the DFT code, with a search for lower electronic states (11 atoms): 19 s on one H100.", "ωB97M-V single point of a molecule in the DFT code, with a search for lower electronic states (11 atoms): 19 s on one H200."]}